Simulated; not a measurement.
{"title": "Cl* + H* → HCl(g), at facing atoms of two dimer rows (Si–Cl and Ge–H) on otherwise H-covered Si(001)-2×1", "sort": "recombinative desorption", "process": "epitaxy on Si from the vapour, or its doping, pretreatment or contamination", "equation": "Cl* + H* → HCl(g)", "surface": "H-covered Si(001)-2×1: rows of dimers, eight to a cell. Each dangling bond bears H, except at the reacting site. The site is facing atoms of two dimer rows (Si and Ge), of which the first bears Cl and the second H. In the equation, * marks a group on the surface.", "series": [{"series": "recombinative desorption, as the site changes (reaction: Cl* + H* → HCl(g); crystal: Si; face: (001)-2×1; cover of the other sites: H; site's atoms: Si and Ge)", "what_changes": "the site", "here": "at facing atoms of two dimer rows (Si–Cl and Ge–H)"}, {"series": "recombinative desorption, as the reaction changes (crystal: Si; face: (001)-2×1; cover of the other sites: H; site: facing atoms of two dimer rows; site's atoms: Si and Ge)", "what_changes": "the reaction", "here": "Cl* + H* → HCl(g), at facing atoms of two dimer rows (Si–Cl and Ge–H)"}, {"series": "recombinative desorption, as the site's atoms change (reaction: Cl* + H* → HCl(g); crystal: Si; face: (001)-2×1; cover of the other sites: H; site: facing atoms of two dimer rows)", "what_changes": "the site's atoms", "here": "at facing atoms of two dimer rows (Si–Cl and Ge–H)"}, {"series": "recombinative desorption, as the cover of the other sites changes (reaction: Cl* + H* → HCl(g); crystal: Si; face: (001)-2×1; at facing atoms of two dimer rows (Si–Cl and Ge–H))", "what_changes": "the cover of the other sites", "here": "H"}], "method": {"slab": "The slab has 7 atomic layers, and was built at the bulk's r²SCAN+rVV10 lattice constants. Its lowest two layers are held, as is the underside's ending of H. The top's reconstruction and cover were chosen, and weren't tested against others. For this record DFT relaxed all but the 64 held atoms of the slab's 160 (GeSi₁₁₁H₄₇Cl), in a periodic cell of 15.37 by 15.37 Å at 90° (2.36 nm²) that is 22.5 Å high.", "dft": "Plane-wave PAW DFT in our DFT code, with a cutoff of 510 eV (around which the plane waves fade out), the single k-point (0.25, 0.25), Gaussian smearing of 0.02 eV and a dipole correction. Each gas is one molecule in a box, at the same cutoff. Structures were converged on r²SCAN+rVV10's own forces, to 0.03 eV/Å unless a doubt says otherwise, by our optimiser, in which a learned potential only chooses the next point. Each energy is then a single point with a search for lower electronic states, magnetic ones included. The values in HSE06-D3(BJ), rev-vdW-DF2 and RPBE are such single points on r²SCAN+rVV10's structures, and not those methods' own minima or saddles. RPBE has no dispersion term, so can put a state that dispersion binds, as it does a large adsorbed molecule, far too high.", "search": "Paths were searched with the potential PET-MAD (PET-MAD-S 1.6, learned from r²SCAN without spin), with D3(BJ) added. From 1 choice of reacting atoms it relaxed 80 poses with the bonds half made, tried to climb from 1 of them to saddles, and drove the bonds from 10 other starts, and found 10 paths, repeats included. One of the lowest paths was then tried in DFT. A lower path, or another reaction altogether, may exist.", "zero_point_terms": "They are harmonic, from the vibrations of 12 atoms at and around the reacting bonds, with all the others held. Each is for r²SCAN+rVV10's own states, and needn't suit a method whose value is between others.", "warnings": "The optimiser's points go through the program's interface for dynamics, which can warn of a trajectory's energy whenever the search jumps to an unrelated structure. A real change of electronic state at a given structure shows against its single point, and is then listed as a doubt."}, "known_errors": ["This sort of step missed our check against measurements. Against 6 measured barriers to the desorption of H₂ from Si, Ge and diamond, and of HCl and HBr from Ge, with zero-point terms added and the lowest of our mechanisms for each, r²SCAN+rVV10 was off by 0.33 eV on average (15% of their mean size), and too high in 4. On the same structures the error was 0.34 eV (15%) in HSE06-D3(BJ), 0.43 eV (19%) in rev-vdW-DF2, 0.49 eV (21%) in RPBE. Of 8 differences over 0.3 eV between those cases, r²SCAN+rVV10 had the right sign in 8, and was off by 0.63 eV (39%) on average. Most of the references rest on desorption peaks with an assumed prefactor, and are uncertain by about 15%. The largest misses, on diamond, are each for one mechanism. ", "In 94 random steps of this kind, a second search with two to four times the tries found a path more than 0.1 eV lower, or one with no barrier, in 6, where barriers averaged 1.0 eV. Six slower ones hadn't ended, and neither search can find a mechanism that wasn't among its routes.", "On our structures, mostly of non-metals, VASP's single points repeated 133 of r²SCAN+rVV10's barriers to 0.008 eV on average (1% of their mean size), and 159 reaction energies to 0.012 eV (1%). A finer k-mesh moved such values by under 0.01 eV on average (under 1%), and by 0.17 eV at most.", "Energies are electronic ones, extrapolated to no smearing, with no zero-point, thermal or entropy terms and no spin–orbit coupling. They hold for this slab and coverage, and the slab's size wasn't varied for this case."], "doubts": ["Some of these results are doubtful; see the notes after them."], "reacting_bonds": {"site_and_mechanism": "the two groups join and leave", "bonds_to_form": ["Cl160–H159"], "bonds_to_break": ["Ge10–H159"], "bonds_free_to_break_or_stay": ["Si11–Cl160"]}, "outcome": "No saddle was found, and the barrier is unknown. A rough scan of the bonds' lengths rose 0.17 eV above both the path's start and the products apart.", "values": [{"quantity": "barrier", "definition": "No saddle was found, in r²SCAN+rVV10. The other methods didn't test that.", "eV": null}, {"quantity": "reaction energy", "definition": "The energy of the products apart less that of the surface before the step. It's negative where the step releases energy. The surface after is the lowest of 3 relaxed forms.", "eV": {"r²SCAN+rVV10": 2.9, "HSE06-D3(BJ)": 2.91, "rev-vdW-DF2": 2.82, "RPBE": 2.46}, "agreement": "The slab's 3 methods with dispersion agree on the sign, and span 0.09 eV, or 3% of r²SCAN+rVV10's value. RPBE, without dispersion, has the same sign as r²SCAN+rVV10.", "zero_point_term_to_add_eV": {"r²SCAN+rVV10": -0.07}}], "states": {"about": "All of these are r²SCAN+rVV10's, unless a key names another method. An atom's number is its place in the cell, and a bonded neighbour is any atom within about 1.3 times the sum of the covalent radii, which at a saddle can be a mere contact. Energies count from the surface before the step, with any arriving gas far away. Stiff vibrations are the harmonic ones above 1300 cm⁻¹, of the atoms around the reacting bonds alone. Bader's charges are left out where their basins were doubtful, and on a slab with covalent bonds between like atoms, where their signs can mislead. Löwdin's are on another scale, and are too positive by the electrons that their orbitals miss, as their mean shows. Atoms' moments are Hirshfeld's. A slab's gap and edges are those of the whole thin slab at its k-points, surface states and underside included, so they aren't the material's own. Those points omit Γ, so they can overstate even the slab's gap, and serve only to compare states. Where a molecule has no bound empty level, its LUMO is a state of its box. The dipole is the whole cell's, and is positive where its positive end is on top.", "in_order": [{"state": "the surface before the step", "is": "a minimum", "energy_eV": 0.0, "lengths_Å": {"Cl160–H159": 3.98, "Ge10–H159": 1.53, "Si11–Cl160": 2.09}, "stiff_vibrations_per_cm": [2073, 2160, 2164], "bonded_neighbours_Å": {"Ge10": "H159 1.53, Si26 2.39, Si22 2.39, Si9 2.45", "Si11": "Cl160 2.09, Si23 2.35, Si27 2.35, Si12 2.41", "H159": "Ge10 1.53", "Cl160": "Si11 2.09"}, "loewdin_charges_e": {"Ge10": 0.03, "Si11": 0.37, "H159": -0.01, "Cl160": -0.25, "mean of all atoms": 0.04}, "gap_eV": {"r²SCAN+rVV10": 1.97, "HSE06-D3(BJ)": 2.42}, "band_edges_from_the_vacuum_eV": {"r²SCAN+rVV10": {"highest_filled": -5.47, "lowest_empty": -3.5}, "HSE06-D3(BJ)": {"highest_filled": -5.73, "lowest_empty": -3.3}}, "dipole_e_Å": 0.07}, {"state": "the path's start", "is": "a minimum", "energy_eV": 0.0, "lengths_Å": {"Cl160–H159": 3.97, "Ge10–H159": 1.53, "Si11–Cl160": 2.09}}, {"state": "the path's end", "is": "no minimum, but the point to which the atoms were dragged", "energy_eV": 3.08, "lengths_Å": {"Cl160–H159": 1.29, "Ge10–H159": 3.33, "Si11–Cl160": 4.48}}, {"state": "the surface after the step", "is": "a minimum", "stiff_vibrations_per_cm": [2159, 2161], "bonded_neighbours_Å": {"Ge10": "Si26 2.39, Si22 2.39, Si9 2.45", "Si11": "Si23 2.34, Si27 2.34, Si12 2.40"}, "loewdin_charges_e": {"Ge10": -0.05, "Si11": 0.03, "mean of all atoms": 0.04}, "moments_muB": {"cell": 0.0, "Si11": -0.6, "Ge10": 0.56}, "gap_eV": {"r²SCAN+rVV10": 1.03, "HSE06-D3(BJ)": 1.39}, "band_edges_from_the_vacuum_eV": {"r²SCAN+rVV10": {"highest_filled": -5.1, "lowest_empty": -4.06}, "HSE06-D3(BJ)": {"highest_filled": -5.27, "lowest_empty": -3.88}}, "dipole_e_Å": 0.19}, {"state": "the leaving gas", "is": "a molecule of HCl", "lengths_Å": {"Cl160–H159": 1.28}, "stiff_vibrations_per_cm": [2972], "bonded_neighbours_Å": {"H159": "Cl160 1.28", "Cl160": "H159 1.28"}, "loewdin_charges_e": {"H159": 0.28, "Cl160": -0.19, "mean of all atoms": 0.05}, "homo_lumo_gap_eV": {"r²SCAN+rVV10": 7.77, "HSE06-D3(BJ)": 8.29}}]}, "structures": {"about": "Positions in Å of the reacting groups and the atoms that hold them, with the vacuum along +z. The slab is periodic in its plane, so two bonded atoms may be printed a cell apart. The minima and saddles are r²SCAN+rVV10's.", "the path's start": "Si9 0.69 7.69 15.00; Ge10 3.13 7.69 15.03; Si11 8.41 7.69 14.95; Si12 10.82 7.69 14.98; Si22 3.74 5.74 13.77; Si23 7.79 5.75 13.76; Si26 3.74 9.63 13.77; Si27 7.79 9.62 13.76; H159 3.69 7.69 16.46; Cl160 7.64 7.69 16.89", "the surface after the step": "Si9 0.66 7.69 14.99; Ge10 3.12 7.69 15.00; Si11 8.43 7.69 14.93; Si12 10.82 7.69 14.98; Si22 3.75 5.74 13.76; Si23 7.79 5.76 13.77; Si26 3.75 9.64 13.76; Si27 7.79 9.62 13.77"}, "notes_on_the_results": {"doubts": ["A further relaxation, which began with an unpaired electron on each lone dangling bond, lowered the surface after the step by 0.40 eV in r²SCAN+rVV10, and the values use that form. The way to it wasn't calculated, and any other state with two such bonds may be too high by about as much.", "The products apart have unpaired spins, which the path's end lacks, and the stretch on which those unpair wasn't calculated."]}, "run_times": ["relaxations with the learned potential PET-MAD and D3(BJ) (160 atoms): 19 s on 8 vCPUs (Intel Xeon).", "search for the step's paths with the learned potential PET-MAD and D3(BJ) (160 atoms): 1,307 s on 16 vCPUs (AMD EPYC).", "r²SCAN+rVV10 relaxation in our DFT code, with the learned potential PET-MAD choosing the steps, 6 runs (158 to 160 atoms): 72 to 350 s each on 16 vCPUs (AMD EPYC, Intel Xeon).", "r²SCAN+rVV10 single point in our DFT code, with a search for lower electronic states, 8 runs (158 to 160 atoms): 85 to 673 s each on 16 vCPUs (AMD EPYC, Intel Xeon).", "r²SCAN+rVV10 search for saddles and their ends in our DFT code, with the learned potential PET-MAD choosing the steps (160 atoms): 1,374 s on 16 vCPUs (AMD EPYC).", "r²SCAN+rVV10 relaxation of a molecule in our DFT code, with the learned potential PET-MAD choosing the steps (2 atoms): 25 s on 8 vCPUs (Intel Xeon).", "r²SCAN+rVV10 single point of a molecule in our DFT code, with a search for lower electronic states (2 atoms): 22 s on 8 vCPUs (AMD EPYC).", "rev-vdW-DF2 single point of a molecule in our DFT code, with a search for lower electronic states (2 atoms): 20 s on 8 vCPUs (AMD EPYC).", "RPBE single point of a molecule in our DFT code, with a search for lower electronic states (2 atoms): 12 s on 8 vCPUs (AMD EPYC).", "HSE06-D3(BJ) single point of a molecule in our DFT code, with a search for lower electronic states (2 atoms): 20 s on 8 vCPUs (AMD EPYC).", "rev-vdW-DF2 single point in our DFT code, with a search for lower electronic states, 2 runs (158 to 160 atoms): 85 to 323 s each on 16 vCPUs (AMD EPYC, Intel Xeon).", "RPBE single point in our DFT code, with a search for lower electronic states, 2 runs (158 to 160 atoms): 62 to 101 s each on 16 vCPUs (AMD EPYC).", "HSE06-D3(BJ) single point in our DFT code, with a search for lower electronic states (160 atoms): 25 s on one H200.", "HSE06-D3(BJ) single point in our DFT code, with a search for lower electronic states (158 atoms): 1,093 s on 16 vCPUs (Intel Xeon).", "r²SCAN+rVV10 force constants by finite differences in our DFT code, 2 runs (158 to 160 atoms): 700 to 3,176 s each on 16 vCPUs (AMD EPYC, Intel Xeon).", "r²SCAN+rVV10 force constants by finite differences in our DFT code (2 atoms): 39 s on 8 vCPUs (AMD EPYC)."]}